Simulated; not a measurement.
{"formula": "C10H14Cl4CoN4", "space_group": "C2/c", "property": "relaxed structure and formation energy", "method": {"name": "r²SCAN+rVV10", "program": "dft", "known_error": "On molecular and organic crystals with hydrogen in our tests, none with a Hubbard U, it put 14 formation energies 0.1 eV per atom below their measured enthalpies, and made volumes 5% too small, on average. Its competing phases and elements may have used any of our builds. Put on one zero, their energies agreed within 0.13 meV per atom in nine of ten, but about one magnetic run in fifty ended in another state."}, "notes": ["The hull is built from a list of measured and predicted phases of these elements, in the same method. Most of those were relaxed by a learned potential and then loosely by DFT, which in a few left the potential's cell as it was.", "In our tests the cohesive energies of 22 transition metals missed by 0.4 eV per atom on average, and a compound carries its elements' errors in proportion.", "The formation energy leaves out zero-point energy, which matters with so much hydrogen, and in our tests those of compounds rich in N–H bonds lay 0.06 to 0.19 eV per atom below their measured enthalpies.", "The cohesive energy is relative to free atoms, and not to free molecules.", "An organic compound can lie far above the hull and still keep, since its bonds change only over high barriers.", "The groups are judged by their atoms' distances, and leave out bonds to metals.", "A label such as C1 counts that element's sites, in the structure's order.", "The formation energy is relative to ferromagnetic fcc Co (lower in r²SCAN+rVV10 than its usual form), graphite, N₂ molecules, H₂ molecules and Cl₂ molecules.", "Our list of phases has no other structure of this formula, so none was compared.", "Without a U, the gap in r²SCAN+rVV10 of a compound with moments on an open d shell can be several times too narrow.", "r²SCAN+rVV10 can choose the wrong magnetic order, or give one to a crystal that really has none."], "caution": "Some of these results are doubtful; see the notes after them.", "structure": {"cell": {"a": 7.995, "b": 14.2, "c": 13.261, "beta": 96.27}, "sites": [["Co", "4e", 0, 0.0417, 0.25], ["C", "8f", 0.0097, 0.2735, 0.4748], ["C", "8f", 0.0127, 0.3301, 0.3913], ["C", "8f", 0.0786, 0.4149, 0.1174], ["C", "8f", 0.085, 0.3009, 0.9465], ["C", "8f", 0.1673, 0.4404, 0.0395], ["N", "8f", 0.0991, 0.2487, 0.8647], ["N", "8f", 0.1679, 0.3844, 0.9568], ["H", "8f", 0.0372, 0.1862, 0.8572], ["H", "8f", 0.0787, 0.2077, 0.482], ["H", "8f", 0.0871, 0.3081, 0.332], ["H", "8f", 0.0808, 0.4606, 0.1827], ["H", "8f", 0.1612, 0.2736, 0.8073], ["H", "8f", 0.2338, 0.408, 0.9], ["H", "8f", 0.2402, 0.5044, 0.0379], ["Cl", "8f", 0.1031, 0.0504, 0.6323], ["Cl", "8f", 0.2227, 0.1331, 0.304]], "relaxed_in": "r²SCAN+rVV10", "before_relaxation": {"source": "a measured one from the Crystallography Open Database", "space_group": "C2/c", "cell": {"a": 8.215, "b": 14.071, "c": 13.573, "beta": 95.19}, "sites": [["Co", "4e", 0, 0.0422, 0.25], ["C", "8f", 0.0066, 0.2769, 0.4765], ["C", "8f", 0.0082, 0.3317, 0.394], ["C", "8f", 0.0835, 0.4166, 0.1152], ["C", "8f", 0.0862, 0.3046, 0.9463], ["C", "8f", 0.1703, 0.4427, 0.0399], ["N", "8f", 0.0986, 0.2532, 0.8648], ["N", "8f", 0.1702, 0.3877, 0.9572], ["H", "8f", 0.0463, 0.2004, 0.8567], ["H", "8f", 0.0671, 0.221, 0.4818], ["H", "8f", 0.0701, 0.3131, 0.3432], ["H", "8f", 0.0841, 0.4537, 0.172], ["H", "8f", 0.1588, 0.2729, 0.8204], ["H", "8f", 0.2256, 0.4063, 0.9099], ["H", "8f", 0.2305, 0.4987, 0.0444], ["Cl", "8f", 0.1021, 0.0513, 0.6334], ["Cl", "8f", 0.2167, 0.135, 0.3033]]}}, "values": {"formation_energy_eV_per_atom": -0.31, "energy_above_hull_meV_per_atom": 164, "cohesive_energy_eV_per_atom": 4.53, "band_gap_eV": 2.18, "gap_is_direct": false, "least_direct_gap_eV": 2.19, "density_g_per_cm3": 1.74, "volume_Å3_per_atom": 11.34, "magnetic_order": "ferromagnetic", "kind_of_order_is_decided_in_this_method": false, "net_moment_μB_per_formula_unit": 3.0, "covalent_groups_of_non_metals_per_formula_unit": {"C5H7N2": 2}, "dimensions_of_bonding": 0, "is_polar": false, "nearest_neighbours_Å": {"N–H": 1.02, "C–H": 1.08, "C–N": 1.33, "H–Cl": 2.24, "Co–Cl": 2.26}, "neighbours": {"Co": "4 Cl at 2.26 Å [CoCl₄ tetrahedron, angles 103 to 117°]", "C1, C2 and C3": "1 H at 1.08 Å and 2 C at 1.36 to 1.41 Å (C–C–C 118 to 121°)", "C4": "2 N at 1.33 and 1.36 Å and 1 C at 1.41 Å", "C5": "1 H at 1.08 Å, 1 N at 1.36 Å and 1 C at 1.36 Å (N–C–C 120°)", "N1": "2 H at 1.02 Å (120° apart) and 1 C at 1.33 Å", "N2": "1 H at 1.02 Å and 2 C at 1.36 Å (C–N–C 123°)", "H1": "1 N at 1.02 Å, facing 1 Cl at 2.24 Å (N–H···Cl 171°)", "H2, H3, H4 and H7": "1 C at 1.08 Å", "H5 and H6": "1 N at 1.02 Å, facing 1 Cl at 2.26 to 2.47 Å (N–H···Cl 136 to 164°)", "Cl1": "1 H at 2.24 Å (bonded to another atom) and 1 Co at 2.26 Å", "Cl2": "1 Co at 2.26 Å"}, "lowest_mixture_of_other_formulas": [{"formula": "NH4Cl", "space_group": "P-43m", "share_of_atoms": 0.636, "formation_energy_eV_per_atom": -0.706, "structure_is_from": "the Materials Project"}, {"formula": "C", "share_of_atoms": 0.303}, {"formula": "CoCl2", "space_group": "R-3m", "share_of_atoms": 0.023, "formation_energy_eV_per_atom": -1.074, "structure_is_from": "the Materials Project"}, {"formula": "Co", "share_of_atoms": 0.023}, {"formula": "N2", "space_group": "P4_2/mnm", "share_of_atoms": 0.015, "formation_energy_eV_per_atom": -0.047, "structure_is_from": "the Materials Project"}], "energy_above_that_mixture_meV_per_atom": 164}, "measured": ["Measured at 120 K: a = 8.215 Å, b = 14.071 Å, c = 13.573 Å and β = 95.19° (Acta Crystallographica E, 2006; COD 2209830). The relaxed volume is 4.2% smaller. In the measured cell, the relaxed fractional coordinates put every atom but H within 0.07 Å of its measured place, and every H within 0.23 Å. A measured place of H is often rough, above all where it was found with X-rays, which hardly see H and put it too near the atom that it is bonded to."], "notes_on_the_results": {"notes": ["DFT reaches this structure both by itself and after a learned potential has taken the relaxation's first steps. No distortion of lower symmetry was looked for, except any that an order of spins or orbitals brings, so the crystal may be unstable against one.", "The lowest orders that were compared lie within 1 meV per magnetic atom of each other, so in this method the crystal would order only below about 10 K, if at all, unless other pairs of spins couple more strongly.", "The strongest bonds, judged by their lengths, form separate C₅H₇N₂ and CoCl₄ groups, and the shortest contact between those is H–Cl at 2.24 Å. Between atoms other than H it is C–C at 3.20 Å.", "The magnetic order is undecided, since the lowest states are too close to rank with confidence.", "The band gap is indirect, from the zone-boundary point k = (0.5, 0.5, −0.5) to the zone-boundary point k = (0, 1, 0). Both edges of the gap belong to the minority spin. The least direct gap within one spin lies at a point near k = (0.35, 1, −0.27). Here k is in the reciprocal axes of the conventional cell."]}, "run_times": {"relaxation_and_ground_state": ["The learned potential PET-OMat, first guess at the structure, which DFT may not use (66 atoms): 56 s on 4 vCPUs (AMD EPYC).", "r²SCAN+rVV10 single point, 16 runs: from 6 s (66 atoms, 12 k-points, light settings) to 30 s (132 atoms, 6 k-points, spin-polarised, light settings) on 16 vCPUs, summing to 4.8 min.", "r²SCAN+rVV10 relaxation, 5 runs (66 atoms, spin-polarised): from 18 s (18 k-points, 2 steps) to 1.9 min (60 k-points, 2 steps) on 16 vCPUs, summing to 4.3 min.", "r²SCAN+rVV10 single point with band energies, 2 runs (66 atoms, 60 k-points, spin-polarised): 61 s (bands at 64 k-points) and 2.9 min (bands at 48 k-points) on 16 vCPUs.", "Together these used 3.5 vCPU-hours."]}}